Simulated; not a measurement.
{"formula": "SrMg9Pd2", "space_group": "I4_1/amd", "property": "orbital make-up of the electronic states", "method": {"name": "r²SCAN, with Löwdin's projections of the states", "program": "our DFT code", "known_error": "In our tests on 61 crystals, our DFT code and VASP agreed within 0.05 eV on a centre and 1 point on a share nine times in ten, but another choice of orbitals often changes a share by 10 to 60% of itself, and typically moves a centre by 0.1 eV, or by 0.3 for an early metal's d and 0.7 for a metal's p."}, "notes": ["Our DFT code projects the states on free atoms' orbitals, made orthogonal by Löwdin's method, and our own script averages over energy, so counts and shares are approximate.", "A shell's centre is the mean energy of the middle 80% of its filled states, over all its element's atoms, and its marks are the means around their 10% and 90% points. Its count includes its share of the bonds, so a formally empty shell has one too.", "Energies are from the Fermi level, and states are counted down to −12 eV. A shell may have gaps between its marks, so its centre is a mean and needn't be a level. Weight in a distant band can pull a mark far out, and the centre too.", "Densities of states are of both spins, and are converged to about 5%, except beside narrow peaks and in dips. Those at the Fermi level are averaged over about 0.1 eV, so beside a steep edge they take in its tail.", "The empty d shell of Sr is projected on for the shares, and not for the counts.", "The d shell of Sr is wide enough to take in part of the neighbours' states, so its weight at the Fermi level can be too high."], "caution": "Some of these results are doubtful; see the notes after them.", "values": {"filled_shells": {"Pd 4d": {"electrons_per_atom": 9.7, "centre_eV": -3.12, "lower_mark_eV": -3.8, "upper_mark_eV": -2.3}}, "states_at_the_fermi_level_per_eV_per_atom": 0.57, "mean_states_per_eV_per_atom_in_ranges_from_the_fermi_level": {"−1.5 to 0 eV": 0.41, "−0.3 to 0 eV": 0.52, "0 to 0.3 eV": 0.56, "0 to 1.5 eV": 0.37}, "shares_at_the_fermi_level_percent": {"Sr 4d": 18, "Pd 4d": 5, "the rest": 77}, "states_at_the_fermi_level_per_eV_per_atom_of_its_element": {"Sr 4d": 1.23, "Pd 4d": 0.16}}, "structure": {"origin_choice": 2, "cell": {"a": 11.796, "c": 7.693}, "sites": [["Sr", "4a", 0, 0.75, 0.125], ["Mg", "4b", 0, 0.25, 0.375], ["Mg", "32i", 0.1235, 0.0514, 0.1948], ["Pd", "8d", 0, 0, 0.5]], "relaxed_in": "r²SCAN", "starting_structure": "a calculated one from the Alexandria database"}, "ground_state": {"method": "r²SCAN", "program": "our DFT code", "energy_above_hull_meV_per_atom": 25, "magnetic_order": "none"}, "notes_on_the_results": {"notes": ["Within 1.5 eV of the Fermi level the density of states, per eV and atom and averaged over about 0.1 eV, is highest (0.60) at +0.05 eV. It stays above half of that from −1.03 to +0.68 eV. Within 1.5 eV of the Fermi level it is lowest (0.28) at +0.80 eV.", "The rest of the states lies in shells that aren't named, such as most elements' outer s, or in no orbital, as between the atoms. At the Fermi level it is so large that the named shells are a poor description. Most metals' empty p shells aren't projected on, so their neighbours' counts and shares take in part of that weight."]}, "run_times": {"this_property": ["Our DFT code, r²SCAN single point with density of states, 2 runs (24 atoms, 6×6×6 k-mesh, 10×10×10 k-mesh for the density of states): 53 s each on 16 vCPUs (AMD EPYC).", "Of these, the runs added for the analysis of the shells (methods run: r²SCAN) used 14 vCPU-minutes.", "Of these, the runs added for the analysis of the Fermi level (methods run: r²SCAN) used 14 vCPU-minutes.", "A calculation may also rest on runs that weren't added for it."]}}